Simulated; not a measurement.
{"material": "amorphous SiO₂/largely crystalline HfO₂ with an oxide layer of 75% Yb and 25% Mg", "family": "dipole layers between amorphous silica and largely crystalline hafnia", "design": {"dopant": "Mg", "codopant": "Yb", "share": 75}, "added_cations_1e14_per_cm2": {"Mg": 1.81, "Yb": 5.44}, "method": "Learned potentials made this structure. NEP89 quenched the two films, and PET-MAD relaxed them, and then, with every mass set to 25 u, melted the middle of the stack at 5000 K, held it at 3200 K for 4.5 ps, cooled it to 1400 K in 9 ps and then to 100 K, and relaxed it. r²SCAN in VASP at 420 eV (PAW, Γ point, dipole correction) then relaxed it for up to 12 steps, towards 0.12 eV/Å. Atoms tagged 0 stayed where the potentials put them, and those tagged 2 moved as one body. A threshold shift is the vacuum step of a blank, which is the same stack with a layer of HfO₂, less this stack's. The learned potential is poor for open 4f shells, so it melted Lu in place of Yb, and only the DFT relaxation tells the two apart. There Yb is trivalent, with its 4f electrons held in the core, so their levels are left out of the gap. Our DFT code has no PAW file of Eu, Gd or Yb with 4f in the core, so VASP calculated these cells. The undoped ones are our DFT code's.", "check_against_measurements": "This method missed its check: for six elements, differences between mean shifts were 0.32 V off, where 0.25 was allowed and predicting no change gives 0.44. That supports a large change's direction, and not its size. The other quantities are unchecked. No measured shift was compared for Yb.", "limits": "There is no silicon channel, gate metal or fixed charge, and the layer was put at the interface by hand. The potentials have no explicit long-range electrostatics. PET-MAD's energies favour large dipoles more than r²SCAN's do, so it probably exaggerates differences between layers. The slab's free faces can set its gap. The melt's height is fixed by an assumed volume for each oxide, which the added thickness mostly repeats.", "note": "This is one small glass. Its step scatters from glass to glass by 0.6 to 1.2 V, depending on the layer, so only the mean of many is a prediction. A state's shares are of its weight inside VASP's PAW spheres, and another division would give other shares.", "zero_of_the_shifts": "The blank only adds HfO₂ to HfO₂, which should shift nothing, yet its vacuum step lies 0.26 ± 0.05 V from that of the stack with no layer, for an unknown cause. So the zero of these shifts is unsure by about that much, and those from the blank were mostly more negative than the measured ones.", "threshold_shift_of_all_cells_V": {"mean": -0.277, "standard_error": 0.067, "cells": 126, "mean_from_the_stack_with_no_layer": -0.003}, "r2SCAN": {"vacuum_step_hafnia_less_silica_eV": -0.743, "slab_gap_eV": 4.208, "highest_filled_state_shares": {"Si": 0.0, "O": 0.9, "Hf": 0.02, "Yb": 0.08, "Mg": 0.0}, "lowest_empty_state_shares": {"Si": 0.14, "O": 0.38, "Hf": 0.08, "Yb": 0.4, "Mg": 0.0}, "threshold_shift_V": -0.676, "largest_force_left_eV_per_angstrom": 0.204, "dopants": {"Mg": {"effective_coordination_number": 4.64, "oxygen_bond_angstrom": 2.047, "share_of_its_oxygens_on_Si": 0.45, "share_of_its_oxygens_on_Hf": 0.91}, "Yb": {"effective_coordination_number": 4.47, "oxygen_bond_angstrom": 2.15, "share_of_its_oxygens_on_Si": 0.64, "share_of_its_oxygens_on_Hf": 0.45}}, "Si_O_Si_bridges": 36, "oxygens_on_one_Si": 24, "O_O_bonds": 0}, "structure_from_the_learned_potentials": {"cell_angstrom": [10.5, 10.5, 29.0], "elements": "Si O O Si Si Si Si O O Si Si O Si O O O O O O Si O O Si O O O O Si O Si O Si O O O O O O Si O O O Si O Si O Si Si O Si O Si Si O O Si O O O O O O O Si O Si O O O O O O O O O Hf Hf Hf O O O Hf O Hf O Hf O Hf Hf Hf O O O Hf O O Hf Hf O O Hf Hf O O O Hf O O Hf O O Hf O O O O O Hf Hf O O Hf O O Hf O O Hf Hf O O O O O O O O O O O Hf O O O O O Yb Yb O Yb Mg O O O O O O Mg Yb O Yb Yb O", "tags": "0001100000110101011101100110010111110111010011111000110111100100101010101212122222122221221121121121212111221112112121221122122221112112112111221111111111111111111", "positions_angstrom": [[0.76, 0.581, 5.963], [4.452, 4.374, 8.129], [8.65, 3.185, 6.852], [3.998, 3.578, 12.143], [0.362, 5.326, 9.715], [4.683, 7.5, 6.662], [5.706, 1.906, 6.056], [0.191, 9.733, 6.67], [2.17, 0.05, 5.31], [8.631, 1.666, 6.263], [0.133, 8.262, 13.215], [3.945, 6.962, 10.533], [9.533, 9.768, 7.812], [5.253, 4.482, 12.582], [4.379, 6.017, 6.05], [6.988, 6.774, 9.272], [1.183, 1.844, 6.888], [10.179, 8.53, 11.674], [0.062, 4.014, 13.518], [4.351, 3.008, 16.4], [5.341, 3.475, 5.791], [5.57, 10.12, 9.405], [7.42, 4.911, 17.264], [3.704, 10.429, 7.566], [3.813, 7.754, 8.018], [4.485, 9.742, 12.166], [1.853, 5.902, 9.088], [9.352, 4.511, 7.456], [2.787, 3.875, 6.152], [0.986, 3.466, 12.312], [4.206, 8.718, 5.672], [7.01, 1.225, 13.439], [10.155, 9.601, 9.312], [6.062, 5.346, 16.474], [10.154, 6.798, 9.862], [5.864, 2.537, 15.996], [7.197, 1.58, 5.513], [3.055, 2.014, 16.338], [3.59, 3.365, 9.149], [1.619, 8.854, 13.291], [8.646, 0.603, 7.505], [2.538, 3.862, 12.836], [1.56, 3.396, 7.1], [2.054, 3.38, 8.645], [2.882, 7.218, 9.318], [0.856, 1.883, 12.291], [6.838, 7.018, 13.558], [8.396, 9.504, 14.88], [1.825, 8.34, 9.892], [7.62, 7.162, 7.811], [9.89, 1.242, 5.27], [4.726, 0.668, 8.596], [4.291, 0.606, 13.022], [7.201, 0.49, 12.035], [8.622, 8.436, 7.808], [0.211, 8.322, 10.157], [9.851, 9.428, 14.096], [3.923, 1.817, 9.438], [4.273, 1.992, 12.179], [9.582, 4.357, 9.052], [0.354, 4.46, 6.821], [7.749, 5.68, 13.739], [4.675, 0.869, 5.336], [4.265, 4.461, 6.505], [0.718, 4.444, 11.028], [3.661, 10.243, 5.94], [3.913, 4.098, 10.567], [8.454, 5.859, 7.227], [6.449, 7.345, 12.003], [5.608, 1.663, 7.672], [8.065, 0.606, 14.533], [6.298, 7.531, 6.924], [10.012, 5.035, 19.812], [6.596, 1.66, 23.728], [4.769, 1.76, 20.075], [5.158, 1.659, 22.202], [3.959, 10.337, 19.559], [10.413, 5.154, 22.198], [6.27, 10.408, 21.915], [9.04, 5.153, 23.666], [3.744, 6.914, 21.723], [10.408, 1.658, 22.199], [2.133, 0.501, 18.99], [5.155, 8.66, 22.208], [3.742, 10.412, 21.72], [7.743, 10.407, 23.3], [9.002, 3.399, 21.715], [1.145, 5.178, 18.028], [7.746, 6.906, 23.3], [7.746, 3.404, 23.298], [0.34, 7.147, 18.117], [4.658, 7.334, 17.733], [3.784, 8.664, 23.68], [1.273, 1.605, 17.507], [5.497, 6.462, 14.24], [8.996, 6.909, 21.716], [1.135, 9.077, 18.273], [8.881, 10.313, 19.615], [1.344, 8.659, 23.727], [8.283, 6.133, 17.835], [2.493, 6.909, 23.305], [9.041, 3.191, 19.479], [6.279, 3.407, 21.907], [10.018, 1.606, 20.19], [10.203, 0.113, 18.045], [3.586, 3.73, 19.661], [1.029, 3.406, 21.907], [6.601, 5.155, 23.728], [6.238, 4.246, 14.592], [5.057, 8.688, 20.161], [10.376, 8.776, 20.04], [2.495, 3.406, 23.301], [7.814, 1.29, 18.711], [7.933, 8.592, 19.367], [1.022, 6.908, 21.914], [7.321, 3.78, 18.437], [1.02, 10.41, 21.914], [9.172, 7.076, 19.4], [2.491, 10.41, 23.304], [9.036, 8.658, 23.67], [2.836, 6.376, 14.371], [4.272, 6.533, 15.999], [3.786, 1.659, 23.676], [3.751, 3.405, 21.719], [4.056, 6.993, 19.539], [6.271, 6.909, 21.916], [1.349, 5.156, 23.727], [10.407, 8.659, 22.2], [5.162, 5.156, 22.203], [0.447, 4.897, 16.075], [1.908, 9.939, 16.616], [10.017, 2.842, 17.803], [8.992, 10.409, 21.713], [2.731, 5.543, 16.897], [2.707, 8.539, 19.295], [6.596, 8.658, 23.73], [2.508, 5.531, 19.547], [4.917, 0.267, 17.867], [1.344, 1.662, 23.729], [4.976, 5.171, 20.092], [9.596, 5.174, 14.7], [0.221, 1.466, 15.684], [3.79, 5.157, 23.672], [9.036, 1.653, 23.673], [3.059, 0.502, 14.03], [4.569, 3.393, 17.953], [5.681, 5.846, 10.625], [0.967, 0.554, 13.961], [5.559, 0.697, 14.052], [3.516, 7.914, 13.296], [2.183, 4.732, 14.999], [7.46, 8.392, 14.16], [4.155, 4.13, 15.202], [7.156, 2.81, 13.526], [8.131, 4.21, 15.884], [1.903, 3.278, 18.555], [8.45, 9.604, 16.438], [5.981, 1.977, 18.415], [6.304, 9.396, 11.124], [4.221, 8.464, 15.199], [8.796, 1.286, 16.658], [3.918, 10.342, 16.048], [10.239, 6.867, 13.856]]}, "structure_after_r2SCAN": {"cell_angstrom": [10.5, 10.5, 29.0], "elements": "Si O O Si Si Si Si O O Si Si O Si O O O O O O Si O O Si O O O O Si O Si O Si O O O O O O Si O O O Si O Si O Si Si O Si O Si Si O O Si O O O O O O O Si O Si O O O O O O O O O Hf Hf Hf O O O Hf O Hf O Hf O Hf Hf Hf O O O Hf O O Hf Hf O O Hf Hf O O O Hf O O Hf O O Hf O O O O O Hf Hf O O Hf O O Hf O O Hf Hf O O O O O O O O O O O Hf O O O O O Yb Yb O Yb Mg O O O O O O Mg Yb O Yb Yb O", "tags": "0001100000110101011101100110010111110111010011111000110111100100101010101212122222122221221121121121212111221112112121221122122221112112112111221111111111111111111", "positions_angstrom": [[0.76, 0.581, 5.963], [4.452, 4.374, 8.129], [8.65, 3.185, 6.852], [4.035, 3.99, 12.152], [0.343, 5.391, 9.718], [4.683, 7.5, 6.662], [5.706, 1.906, 6.056], [0.191, 9.733, 6.67], [2.17, 0.05, 5.31], [8.631, 1.666, 6.263], [0.291, 8.713, 13.23], [3.89, 7.142, 10.575], [9.533, 9.768, 7.812], [5.278, 4.94, 12.56], [4.379, 6.017, 6.05], [7.035, 6.775, 9.266], [1.183, 1.844, 6.888], [10.259, 8.678, 11.692], [0.118, 4.482, 13.536], [4.476, 3.616, 16.368], [5.341, 3.475, 5.791], [5.606, 10.165, 9.434], [7.544, 5.62, 17.26], [3.704, 10.429, 7.566], [3.813, 7.754, 8.018], [4.761, 10.246, 12.193], [1.83, 5.971, 9.076], [9.352, 4.511, 7.456], [2.787, 3.875, 6.152], [1.059, 3.786, 12.43], [4.206, 8.718, 5.672], [7.226, 1.871, 13.379], [10.092, 9.66, 9.332], [6.196, 6.035, 16.445], [10.132, 6.87, 9.893], [6.009, 3.175, 15.976], [7.197, 1.58, 5.513], [3.176, 2.632, 16.318], [3.594, 3.415, 9.183], [1.752, 9.366, 13.215], [8.646, 0.603, 7.505], [2.605, 4.3, 12.89], [1.56, 3.396, 7.1], [2.054, 3.38, 8.645], [2.857, 7.284, 9.316], [1.01, 2.21, 12.542], [7.004, 7.591, 13.501], [8.546, 10.12, 14.798], [1.794, 8.435, 9.813], [7.62, 7.162, 7.811], [9.89, 1.242, 5.27], [4.726, 0.668, 8.596], [4.53, 1.084, 13.08], [7.369, 1.173, 11.946], [8.622, 8.436, 7.808], [0.206, 8.394, 10.164], [10.0, 9.926, 14.04], [3.964, 1.858, 9.456], [4.402, 2.433, 12.218], [9.582, 4.357, 9.052], [0.354, 4.46, 6.821], [7.93, 6.277, 13.735], [4.675, 0.869, 5.336], [4.265, 4.461, 6.505], [0.74, 4.558, 11.034], [3.661, 10.243, 5.94], [3.88, 4.276, 10.538], [8.454, 5.859, 7.227], [6.599, 7.858, 11.932], [5.608, 1.663, 7.672], [8.327, 1.229, 14.412], [6.298, 7.531, 6.924], [10.194, 5.818, 19.755], [6.792, 2.47, 23.649], [4.937, 2.541, 20.022], [5.354, 2.469, 22.123], [4.114, 11.118, 19.518], [10.61, 5.964, 22.119], [6.466, 11.218, 21.836], [9.237, 5.963, 23.587], [3.94, 7.724, 21.644], [10.604, 2.468, 22.12], [2.308, 1.223, 18.813], [5.352, 9.47, 22.129], [3.938, 11.222, 21.641], [7.94, 11.217, 23.221], [9.199, 4.208, 21.636], [1.331, 5.979, 17.985], [7.942, 7.716, 23.221], [7.943, 4.213, 23.219], [0.488, 7.909, 18.053], [4.774, 8.124, 17.621], [3.981, 9.474, 23.601], [1.371, 2.439, 17.516], [5.656, 7.015, 14.162], [9.192, 7.718, 21.636], [1.302, 9.826, 18.196], [9.08, 11.087, 19.57], [1.54, 9.469, 23.648], [8.414, 6.843, 17.827], [2.69, 7.718, 23.226], [9.199, 3.977, 19.437], [6.475, 4.217, 21.828], [10.214, 2.403, 20.11], [10.366, 0.854, 17.978], [3.773, 4.547, 19.597], [1.226, 4.216, 21.828], [6.798, 5.964, 23.649], [6.362, 4.858, 14.59], [5.233, 9.493, 20.087], [10.568, 9.558, 19.972], [2.691, 4.216, 23.222], [7.985, 2.019, 18.657], [8.137, 9.371, 19.322], [1.219, 7.718, 21.835], [7.44, 4.514, 18.456], [1.217, 11.219, 21.835], [9.348, 7.851, 19.343], [2.687, 11.22, 23.225], [9.233, 9.468, 23.591], [3.02, 6.96, 14.297], [4.429, 7.2, 15.928], [3.982, 2.469, 23.597], [3.948, 4.215, 21.64], [4.253, 7.801, 19.459], [6.467, 7.719, 21.837], [1.546, 5.966, 23.648], [10.604, 9.469, 22.121], [5.358, 5.966, 22.124], [0.619, 5.486, 16.082], [2.008, 10.441, 16.416], [10.118, 3.587, 17.762], [9.189, 11.219, 21.634], [2.884, 6.286, 16.832], [2.889, 9.322, 19.211], [6.793, 9.468, 23.651], [2.716, 6.342, 19.458], [5.083, 0.998, 17.846], [1.54, 2.472, 23.65], [5.167, 5.977, 20.007], [9.744, 5.684, 14.724], [0.374, 2.152, 15.722], [3.986, 5.967, 23.593], [9.232, 2.463, 23.594], [3.314, 0.946, 14.096], [4.691, 4.092, 17.897], [5.727, 6.225, 10.741], [1.21, 0.93, 14.233], [5.827, 1.27, 14.048], [3.661, 8.462, 13.171], [2.341, 5.363, 14.985], [7.585, 9.023, 14.039], [4.298, 4.755, 15.187], [7.33, 3.457, 13.53], [8.241, 4.849, 15.913], [2.045, 4.077, 18.543], [8.579, 10.255, 16.356], [6.149, 2.714, 18.375], [6.589, 9.94, 11.178], [4.409, 9.06, 15.062], [8.942, 1.952, 16.597], [4.065, 10.834, 16.1], [10.452, 7.377, 14.012]]}, "run_times": ["melt and quench of 2 cells with the learned potential PET-MAD, 64 runs (163 atoms): 2,110 to 5,695 s each on 4 vCPUs (AMD EPYC, Intel Xeon).", "r²SCAN relaxation in VASP, 128 runs (163 atoms): 940 to 15,876 s each on 16 vCPUs (AMD EPYC, Intel Xeon).", "HSE06 single point in VASP, 4 runs (163 atoms): 1,570 to 2,206 s each on 16 vCPUs (AMD EPYC)."]}